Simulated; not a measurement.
{"formula": "Ba4Cu3Au", "space_group": "Pmm2", "property": "plasma frequency and Fermi velocity", "method": {"name": "r²SCAN", "program": "The DFT code and BoltzTraP2 26.3.1", "known_error": "In our tests on 28 metals, its plasma frequencies missed the measured ones by 13% in the median and were mostly too high, most of all in the magnets Fe and FeSn, at 1.7 and 2.6 times the measured."}, "notes": ["BoltzTraP2 interpolated the bands from 2330 irreducible k-points. The sums over the Fermi surface are at 300 K, without spin–orbit coupling. The plasma frequency is Drude's, unscreened. All electrons are taken to have one mean free path λ, which isn't calculated. Correlations that make electrons heavier are left out."], "structure": {"cell": {"a": 4.546, "b": 4.555, "c": 12.94}, "sites": [["Ba", "1a", 0, 0, 0], ["Ba", "1b", 0, 0.5, 0.4978], ["Ba", "1c", 0.5, 0, 0.7293], ["Ba", "1d", 0.5, 0.5, 0.2296], ["Cu", "1a", 0, 0, 0.3208], ["Cu", "1b", 0, 0.5, 0.8104], ["Cu", "1c", 0.5, 0, 0.4067], ["Au", "1d", 0.5, 0.5, 0.9218]], "relaxed_in": "r²SCAN", "starting_structure": "a calculated one from the Alexandria database"}, "values": {"plasma_frequency_eV": 3.11, "rms_fermi_velocity_1e5_m_per_s": 4.15, "resistivity_times_mean_free_path_1e-16_ohm_m2": 23.1, "lowest_plasma_frequency_eV": 2.5, "highest_plasma_frequency_eV": 3.51, "resistivity_times_mean_free_path_along_best_axis_1e-16_ohm_m2": 19.0, "resistivity_times_mean_free_path_along_worst_axis_1e-16_ohm_m2": 32.9}, "ground_state": {"method": "r²SCAN", "program": "dft", "energy_above_hull_meV_per_atom": 50, "magnetic_order": "none"}, "notes_on_the_results": {"notes": ["The plasma frequency is 3.51 eV along a, 3.23 along b and 2.50 along c, with a root mean square of 3.11. On their own k-mesh, these sums have 0.72 states per eV and atom at the Fermi level.", "The resistivity times λ is 19.0 × 10⁻¹⁶ Ω m² along a, 21.3 along b and 32.9 along c, with a harmonic mean of 23.1."]}, "run_times": {"this_property": ["r²SCAN single point with band energies (8 atoms, 196 k-points, bands at 60 k-points): 41 s on 4 vCPUs (AMD EPYC).", "r²SCAN single point with band energies, 9 runs (8 atoms, 196 k-points): from 17 s (bands at 150 k-points) to 53 s (bands at 1,165 k-points) on 16 vCPUs (AMD EPYC), summing to 4.9 min.", "BoltzTraP2, band interpolation and Boltzmann transport, 5 runs (8 atoms, 6 bands): from 4 s (60 irreducible k-points) to 40 s (2,330 irreducible k-points) on 4 vCPUs (AMD EPYC), summing to 65 s.", "Together these used 85 vCPU-minutes."]}}